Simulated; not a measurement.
{"defect": "interstitial F", "place": "1.7 Å from the electrode's outer plane at interface 1", "stack": "amorphous SiO₂ between Ru(0001) electrodes with 1.1 more O per nm²", "series": ["Interstitial F, in a stack of amorphous SiO₂ between Ru(0001) electrodes with 1.1 more O per nm², by its depth", "Interstitials at interface 1, in a stack of amorphous SiO₂ between Ru(0001) electrodes with 1.1 more O per nm², by the element", "Interstitial F at the interface, for amorphous SiO₂ between electrodes, by the electrode"], "model": "The clean cell has 185 atoms and an area of 95 Å², with sides of 9.8 and 9.8 Å. It repeats the electrode and the oxide with no vacuum, so it's a shorted capacitor with two interfaces, whose outer planes of metal are 21.1 Å apart. The electrode is 5 atomic planes of hcp Ru(0001). It has r²SCAN's lattice. The oxide has 1 O atom beyond its formula for each interface. The learned potential PET-MAD melted the oxide and cooled it over 19 ps to its bulk's density, with springs that kept the electrode whole, the silica fully bonded and the layers from mixing. r²SCAN took the lowest of 2 such stacks, tried 14 local disturbances on it (none of the last round lowered it by over 0.06 eV), and relaxed its atoms and period. A later switch of two bonds lowered it by 0.7 eV, and is included. It is one model, and a real interface has many structures. A barrier comes from a straight line through the oxide's inner potentials, extended towards the metal, though in a glass they can bend. ", "method": "Plane-wave PAW DFT, with waves that fade out about a cutoff of 510 eV and end at 561, a shifted 2×2×1 k-mesh and 0.2 eV of Gaussian smearing, extrapolated to none. The meta-GGA r²SCAN relaxed all the atoms. The screened hybrid HSE06, the meta-GGA LAK and the GGA PBEsol are single points on its structures. Each functional's last run had a search for lower electronic states, and a free spin unless a note says otherwise. A hybrid gives the oxide the widest gap of these, and is the least suited to the metal. The learned potential PET-MAD tried it in 14 voids of this region, and relaxed 31 more starts around the best. r²SCAN relaxed 4 of the resulting forms. Before r²SCAN's lowest form was chosen, another learned potential relaxed 64 distortions of the best so far, and r²SCAN relaxed 3 of the new forms that it gave. The lattice is the clean stack's. Every formation energy includes r²SCAN's step to a 4×4×1 mesh, which is +0.05 eV. The oxide's band edges are its bulk's in the same functional, lined up by the potential at its inner atoms. A glass's lie in the tails of its bands. The cell is neutral, so any charge on the defect comes from the electrodes, whose Fermi level sets it. Every value is for this cell's 10.5 × 10¹³ defects per cm², with no correction to a lone defect. Inside the oxide that density favours smaller charges, lowers a positive defect's levels and raises a negative one's. No value has vibrations or temperature.", "known_errors": "Against 10 measured barriers for electrons, in stacks with stoichiometric interfaces, HSE06 was 1.34 eV off on average (42% of their size), mostly too low. That failed our check, as it did no better between like cases than predicting no change. Against 8 measured barriers for electrons, in stacks with oxidised interfaces, HSE06 was 0.80 eV off on average (25% of their size), mostly too low. That failed our check, as it did no better between like cases than predicting no change. A defect's shift of the barrier had the measured sign in 9 of 9 cases in HSE06, as a median over sites, though 7 of those medians were under 0.1 eV. No formation energy or size of a shift was checked. Where this model's barriers differ from a real gate's, a defect inside the oxide can take another charge there, and its energy differs by about its charge times that. In r²SCAN, doubling the cell's area (at one k-point) lowered the formation energies of charged defects inside the oxide by 0.07 to 0.21 eV in HfO₂ (four cases, averaging 3.5% of their mean size) and by 0.4 to 0.5 eV in SiO₂ (three, 23%). It moved two in amorphous Al₂O₃ by −0.1 and +0.7 eV, the second of which had rebuilt the small cell's glass, and two at an interface by up to 0.06 eV. A harder search, from other random starts, agreed within 0.02 eV in 22 of 23 sampled cases, and lowered one O vacancy in a glass by 1.4 eV (23%). Both used only PET-MAD. Further starts from another learned potential lowered 5 of 50 cases by over 0.1 eV, by a median of 0.4 eV (19%) and up to 4.8, and the method says whether this case had those. No search annealed, so a lower form can still be missed, above all in a glass.", "notes": ["With a free spin HSE06 makes a false magnet of this electrode (0.32 μB on its average atom), so its values here have no spin."], "conventions": "A formation energy exchanges atoms with F₂ molecules. Edges and peaks count from the Fermi level, and the near atoms' places from the defect, with z rising through the oxide from interface 1 to 2. The barrier runs from the Fermi level to the oxide's conduction edge. The bands' shift fades towards a far electrode because the two are shorted. The barrier's shift follows that of the bands back to the nearer interface, and a positive one raises the electrode's effective work function. A peak is one in the density of Kohn–Sham states on the oxide's atoms near the defect, between −5 and +2.8 eV, and isn't a charge transition level. An orbital of both spins that lay wholly on those atoms would count as two states.", "formation_energy_eV": {"HSE06": -3.18, "LAK": -3.42, "r²SCAN": -3.37, "PBEsol": -3.18}, "electron_barrier_of_the_clean_interface_eV": {"HSE06": 3.34, "LAK": 2.76, "r²SCAN": 3.07, "PBEsol": 2.79}, "shift_of_that_barrier_eV": {"HSE06": 0.14, "LAK": 0.13, "r²SCAN": 0.11, "PBEsol": 0.08}, "agreement_of_the_functionals": {"formation_energy": "the same sign in all, with a spread of 0.24 eV, or 7% of its mean size", "shift_of_the_barrier": "the same sign in all, with a spread of 0.06 eV, or 52% of its mean size"}, "relaxed_structure": {"r²SCAN": {"bonds_angstrom": {"F186": {"Ru63": 2.25, "Ru67": 2.25, "Ru66": 2.28}}, "largest_move_of_a_host_atom_angstrom": {"within 5 Å": 0.04, "beyond": 0.01}, "near_atoms_angstrom": {"F186": [0.0, 0.0, 0.0], "Ru63": [1.47, -0.42, -1.66], "Ru67": [-1.08, -1.07, -1.66], "Ru66": [-0.37, 1.52, -1.65], "O139": [-2.56, 0.04, 1.8], "O88": [-0.52, -1.2, 3.08], "Si122": [-1.63, 0.01, 3.1], "O172": [1.95, -0.28, 2.92], "Ru62": [2.23, 2.19, -1.66], "Ru64": [0.74, -3.07, -1.66], "Ru70": [-3.05, 0.9, -1.69], "O167": [-0.81, 1.39, 3.31], "Ru50": [0.37, -1.52, -3.71], "Ru49": [1.12, 1.1, -3.72], "Ru53": [-1.5, 0.44, -3.73], "Si115": [0.96, -1.23, 3.79], "Si127": [-4.01, -0.22, 1.09]}}}, "other_minima_without_the_electronic_search": {"r²SCAN": [{"eV_higher": 0.09, "bonded_to": "three Ru"}]}, "electrons": {"HSE06": {"oxide_edges_nearest_the_defect_in_the_clean_stack_eV": {"valence": -4.13, "conduction": 3.34}, "those_edges_as_the_layer_of_defects_shifts_them_eV": {"valence": -4.03, "conduction": 3.44}, "peaks_that_it_adds_in_that_gap": "none found", "bader_electrons_gained_by_the_electrode": -0.66, "bader_charges": {"F186": -0.69, "Ru63": 0.14, "Ru67": 0.16, "Ru66": 0.14}, "their_changes_from_the_clean_stack": {"Ru63": 0.19, "Ru67": 0.18, "Ru66": 0.18}, "shift_of_the_oxide's_bands_eV_by_distance_from_that_interface": {"6 Å": 0.1, "9 Å": 0.09, "11 Å": 0.07, "14 Å": 0.04, "17 Å": 0.02}}, "LAK": {"oxide_edges_nearest_the_defect_in_the_clean_stack_eV": {"valence": -3.46, "conduction": 2.76}, "those_edges_as_the_layer_of_defects_shifts_them_eV": {"valence": -3.36, "conduction": 2.85}, "peaks_that_it_adds_in_that_gap": "none found", "bader_electrons_gained_by_the_electrode": -0.67, "bader_charges": {"F186": -0.7, "Ru63": 0.13, "Ru67": 0.15, "Ru66": 0.13}, "their_changes_from_the_clean_stack": {"Ru63": 0.19, "Ru67": 0.18, "Ru66": 0.18}, "spin_on_the_near_atoms_muB": 0.0, "shift_of_the_oxide's_bands_eV_by_distance_from_that_interface": {"6 Å": 0.09, "9 Å": 0.08, "11 Å": 0.06, "14 Å": 0.04, "17 Å": 0.02}}, "r²SCAN": {"oxide_edges_nearest_the_defect_in_the_clean_stack_eV": {"valence": -3.29, "conduction": 3.07}, "those_edges_as_the_layer_of_defects_shifts_them_eV": {"valence": -3.22, "conduction": 3.15}, "peaks_that_it_adds_in_that_gap": "none found", "bader_electrons_gained_by_the_electrode": -0.65, "bader_charges": {"F186": -0.68, "Ru63": 0.14, "Ru67": 0.16, "Ru66": 0.14}, "their_changes_from_the_clean_stack": {"Ru63": 0.19, "Ru67": 0.18, "Ru66": 0.18}, "spin_on_the_near_atoms_muB": 0.0, "shift_of_the_oxide's_bands_eV_by_distance_from_that_interface": {"6 Å": 0.08, "9 Å": 0.07, "11 Å": 0.05, "14 Å": 0.03, "17 Å": 0.02}}, "PBEsol": {"oxide_edges_nearest_the_defect_in_the_clean_stack_eV": {"valence": -2.84, "conduction": 2.79}, "those_edges_as_the_layer_of_defects_shifts_them_eV": {"valence": -2.79, "conduction": 2.84}, "peaks_that_it_adds_in_that_gap": "none found", "bader_electrons_gained_by_the_electrode": -0.61, "bader_charges": {"F186": -0.64, "Ru63": 0.14, "Ru67": 0.16, "Ru66": 0.13}, "their_changes_from_the_clean_stack": {"Ru63": 0.18, "Ru67": 0.17, "Ru66": 0.17}, "spin_on_the_near_atoms_muB": 0.0, "shift_of_the_oxide's_bands_eV_by_distance_from_that_interface": {"6 Å": 0.06, "9 Å": 0.05, "11 Å": 0.04, "14 Å": 0.02, "17 Å": 0.01}}}, "run_times": ["survey of an interstitial's places with the learned potential PET-MAD (186 atoms): 97 s on 16 vCPUs (AMD EPYC).", "search of the defect's forms with the learned potential PET-MAD (186 atoms): 383 s on 16 vCPUs (AMD EPYC).", "relaxation with r²SCAN, 8 runs (185 to 186 atoms): 142 to 385 s each on 16 vCPUs (AMD EPYC, Intel Xeon).", "single point with r²SCAN, 4 runs (185 to 186 atoms): 195 to 761 s each on 16 vCPUs (AMD EPYC).", "relaxations with a learned potential, and not DFT (186 atoms): 9 s on one shared H100.", "single point with HSE06, 2 runs (185 to 186 atoms): 42 to 1,002 s each on one H200.", "single point with HSE06 (185 atoms): 47 s on one H100.", "single point with LAK, 2 runs (185 to 186 atoms): 747 to 1,470 s each on 16 vCPUs (AMD EPYC, Intel Xeon).", "single point with PBEsol, 2 runs (185 to 186 atoms): 274 to 617 s each on 16 vCPUs (AMD EPYC, Intel Xeon)."]}